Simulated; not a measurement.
{"formula": "Sb2O5", "space_group": "Cmmm", "property": "effective masses", "method": {"name": "r²SCAN without spin–orbit coupling or phonons, as the bare bands' conductivity masses, averaged over each edge's carriers at 300 K", "program": "The DFT code and BoltzTraP2 26.3.1"}, "notes": ["A carrier's mass is the harmonic mean over directions.", "The distance to the next band is the least at one k-point, among the states within 0.1 eV of the edge.", "Coordinates of k are in the reciprocal axes of the conventional cell."], "caution": "Some of these results are doubtful; see the notes after them.", "values": {"electron_mass_mₑ": 0.18, "electron_masses_by_direction_mₑ": {"along c": 0.18, "along b": 0.18, "along a": 0.19}, "electron_density_of_states_mass_mₑ": 0.18, "effective_density_of_conduction_states_at_300_K_per_cm3": 1.9e+18, "conduction_bottom_at": "Γ", "distance_to_the_next_conduction_band_eV": 3.58, "hole_mass_mₑ": 2.2, "hole_masses_by_direction_mₑ": {"along c": 0.92, "along a": 4.6, "along b": 18}, "hole_density_of_states_mass_mₑ": 4.9, "effective_density_of_valence_states_at_300_K_per_cm3": 2.7e+20, "valence_top_at": "near k = (0.45, 0.17, 0.5)", "distance_to_the_next_valence_band_eV": 0.19}, "structure": {"cell": {"a": 3.906, "b": 12.808, "c": 3.787}, "sites": [["Sb", "4i", 0, 0.1479, 0], ["O", "2a", 0, 0, 0], ["O", "4i", 0, 0.3124, 0], ["O", "4j", 0, 0.1523, 0.5]], "relaxed_in": "r²SCAN", "starting_structure": "a calculated one from the Materials Project"}, "ground_state": {"method": "r²SCAN", "program": "dft", "energy_above_hull_meV_per_atom": 90, "magnetic_order": "none"}, "notes_on_the_results": {"notes": ["The gap of these bands, 0.26 eV, is well under HSE06's with spin–orbit coupling, 1.29, so a light band's mass is probably too light.", "The remaining notes are on the crystal's structure and ground state.", "The crystal's relaxation began in space group Pmmn with 14 atoms in the primitive cell, and ended within 0.03 Å of the higher symmetry of space group Cmmm.", "The crystal lies 90 meV per atom above another structure of this formula, a measured one (COD 9011205) in space group C2/c.", "In r²SCAN, a gap as narrow as this crystal's is often half the real one, or less."], "on_the_method": {"known_error": "These bands' gap is far from HSE06's, which our tests don't cover, and a light band's mass can then be off by a factor of two or more."}}, "run_times": {"this_property": ["r²SCAN single point with band energies, 6 runs (7 atoms, 224 k-points): from 8 s (bands at 110 k-points) to 16 s (bands at 320 k-points) on 4 vCPUs (AMD EPYC), summing to 75 s.", "BoltzTraP2, band interpolation and Boltzmann transport (7 atoms, 4 bands, 605 irreducible k-points): 8 s on 4 vCPUs (Intel Xeon).", "Together these used 5.5 vCPU-minutes."]}}